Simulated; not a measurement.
{"formula": "La5Rh2Ga", "space_group": "I4/mcm", "property": "plasma frequency and Fermi velocity", "method": {"name": "r²SCAN", "program": "The DFT code and BoltzTraP2 26.3.1", "known_error": "In our tests on 28 metals, its plasma frequencies missed the measured ones by 13% in the median and were mostly too high, most of all in the magnets Fe and FeSn, at 1.7 and 2.6 times the measured."}, "notes": ["BoltzTraP2 interpolated the bands from 851 irreducible k-points. The sums over the Fermi surface are at 300 K, without spin–orbit coupling. The plasma frequency is Drude's, unscreened. All electrons are taken to have one mean free path λ, which isn't calculated. Correlations that make electrons heavier are left out.", "These are the figures of the magnetic order that is given, and can change much with that order."], "caution": "The crystal's structure or ground state is in some doubt; see the notes after the results.", "structure": {"cell": {"a": 8.029, "c": 13.814}, "sites": [["La", "4c", 0, 0, 0], ["La", "16l", 0.1644, 0.6644, 0.1382], ["Rh", "8h", 0.3648, 0.8648, 0], ["Ga", "4a", 0, 0, 0.25]], "relaxed_in": "r²SCAN", "starting_structure": "a calculated one from the Alexandria database"}, "values": {"plasma_frequency_eV": 2.36, "rms_fermi_velocity_1e5_m_per_s": 2.53, "resistivity_times_mean_free_path_1e-16_ohm_m2": 24.9, "lowest_plasma_frequency_eV": 2.11, "highest_plasma_frequency_eV": 2.48, "resistivity_times_mean_free_path_along_best_axis_1e-16_ohm_m2": 23.1, "resistivity_times_mean_free_path_along_worst_axis_1e-16_ohm_m2": 29.3, "spin_polarisation_of_current_percent": -4}, "ground_state": {"method": "r²SCAN", "program": "dft", "energy_above_hull_meV_per_atom": 21, "magnetic_order": "ferromagnetic"}, "notes_on_the_results": {"notes": ["The plasma frequency is 2.48 eV in the ab plane and 2.11 along c, with a root mean square of 2.36.", "The resistivity times λ is 23.1 × 10⁻¹⁶ Ω m² in the ab plane and 29.3 along c, with a harmonic mean of 24.9.", "The mean plasma frequency is 1.64 eV for the majority spin and 1.71 eV for the minority spin, which add in squares. In these sums the two spins have 0.39 and 0.54 states per eV and atom, with root-mean-square velocities of 2.71 and 2.39 × 10⁵ m/s. With one relaxation time, the current's spin polarisation is 4%, in favour of the minority spin.", "The remaining notes are on the crystal's structure and ground state.", "DFT often gives a metal weak moments that the real one lacks, so this one's may not be real."]}, "run_times": {"this_property": ["r²SCAN single point with band energies, 10 runs (16 atoms, 200 k-points, spin-polarised): from 22 s (bands at 27 k-points) to 3.8 min (bands at 320 k-points) on 16 vCPUs, summing to 16 min.", "BoltzTraP2, band interpolation and Boltzmann transport, 5 runs (16 atoms): from 4 s (19 bands, 148 irreducible k-points) to 23 s (19 bands, 851 irreducible k-points) on 4 vCPUs (Intel Xeon), summing to 47 s.", "Together these used 4.4 vCPU-hours."]}}